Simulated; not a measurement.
{"formula": "AgScO2", "space_group": "P6_3/mmc", "property": "dielectric response", "method": {"name": "r²SCAN perturbation theory, at 0 K", "program": "dft", "known_error": "In our tests against measurements, in r²SCAN, electronic permittivities over 5, in transition metals' compounds, were typically 16% too high (12 crystals), and static ones under 20 in those compounds were 13% off (10, mostly measured at room temperature)."}, "notes": ["The indices and the reflectance, at normal incidence, hold well below the gap and above the vibrations, and the polarisability is by Clausius and Mossotti's relation. A single permittivity is a mean over directions, and the single index and the reflectance follow from the mean electronic permittivity. The principal indices are listed lowest first, and the birefringence is their spread.", "Tensors have x along a and y in the plane of a and b, and a Born tensor is that of the atom at its site's listed position, with a row for each direction of the field.", "The listed frequencies are harmonic, at Γ and transverse, with each degenerate set given once. Stability away from Γ wasn't calculated.", "The remaining notes are on the crystal's structure and ground state.", "r²SCAN puts Cu's and Ag's filled d levels too high, so such a compound's gap is typically 0.8 to 1.5 eV too narrow, and can close."], "caution": "Some of these results are doubtful; see the notes after them.", "structure": {"cell": {"a": 3.204, "c": 12.401}, "sites": [["Ag", "2c", "1/3", "2/3", 0.25], ["Sc", "2a", 0, 0, 0], ["O", "4f", "1/3", "2/3", 0.0826]], "relaxed_in": "r²SCAN", "starting_structure": "a calculated one from the Materials Project"}, "values": {"static_permittivity": 12.2, "electronic_permittivity": 5.38, "ionic_permittivity": 6.83, "refractive_index": 2.32, "principal_refractive_indices": [2.257, 2.349, 2.349], "birefringence": 0.092, "reflectance_below_the_gap": 0.158, "electronic_polarisability_Å3_per_formula_unit": 7.81, "static_permittivity_tensor": [[14.1, 0, 0], [0, 14.1, 0], [0, 0, 8.41]], "electronic_permittivity_tensor": [[5.52, 0, 0], [0, 5.52, 0], [0, 0, 5.09]], "born_charges_e": [{"site": "Ag", "mean": 0.97, "tensor": [[0.54, 0, 0], [0, 0.54, 0], [0, 0, 1.82]]}, {"site": "Sc", "mean": 3.93, "tensor": [[4.29, 0, 0], [0, 4.29, 0], [0, 0, 3.21]]}, {"site": "O", "mean": -2.45, "tensor": [[-2.41, 0, 0], [0, -2.41, 0], [0, 0, -2.52]]}], "infrared_active_frequencies_cm-1": [93, 310, 344, 540], "permittivity_that_each_adds": [0.0, 0.05, 5.72, 1.06], "other_optical_frequencies_cm-1": [36, 62, 177, 238, 334, 389, 399, 640, 664, 674], "highest_polar_longitudinal_frequency_cm-1": 689}, "ground_state": {"method": "r²SCAN", "program": "dft", "energy_above_hull_meV_per_atom": 0, "magnetic_order": "none"}, "notes_on_the_results": {"notes": ["The k-mesh may be coarse for the vibrations. It wasn't refined further, since a small error in their forces would change the static permittivity by under 4%.", "Of the 6.83 that the ions add to the mean permittivity, 5.72 comes from the vibration at 344 cm⁻¹ (kinetic energy 64% O and 36% Sc) and 1.06 from that at 540 cm⁻¹ (80% O and 14% Sc). The polar vibrations' mean frequency, weighted by what each adds and taken over inverse squares, is 362 cm⁻¹.", "The lowest optical vibration's kinetic energy is 60% Sc and 40% O, and the highest one's 94% O.", "The structure's symmetry forbids piezoelectricity."]}, "run_times": {"this_property": ["r²SCAN DFPT Γ-point phonons, permittivity and Born charges with their ground state (8 atoms, 98 k-points, further k-points of its own for the field's response): 75 s on 4 vCPUs (Intel Xeon)."]}}